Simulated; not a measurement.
{"formula": "KCr3O5", "space_group": "C2/m", "property": "relaxed structure and formation energy", "method": {"name": "r²SCAN+U (U = 1 eV on Cr)", "program": "dft", "known_error": "On oxides and halides with a U in our tests, it missed measured formation enthalpies by 0.03 eV per atom and volumes by 1% on average. Its competing phases and elements may have used any of our builds. Put on one zero, their energies agreed within 0.13 meV per atom in nine of ten, but about one magnetic run in fifty ended in another state."}, "notes": ["A learned potential took the relaxation's first steps, and DFT finished it. No distortion of lower symmetry was looked for, except any that an order of spins or orbitals brings, so the crystal may be unstable against one.", "The hull is built from a list of measured and predicted phases of these elements, in the same method. Most of those were relaxed by a learned potential and then loosely by DFT, which in a few left the potential's cell as it was.", "The energies of the metals with a U, and of O₂, F₂ and Cl₂, each have a shift that is fitted to measured formation enthalpies.", "A label such as Cr1 counts that element's sites, in the structure's order.", "The formation energy is relative to bcc K, Cr's fitted energy and O₂'s fitted energy.", "Our list of phases has no other structure of this formula, so none was compared.", "In our tests on oxides, the gap in r²SCAN with a U missed measured ones by 0.5 eV on average, and was about as often too wide as too narrow.", "r²SCAN+U can choose the wrong magnetic order, or give one to a crystal that really has none."], "caution": "Some of these results are doubtful; see the notes after them.", "values": {"formation_energy_eV_per_atom": -2.288, "energy_above_hull_meV_per_atom": 0, "band_gap_eV": 2.66, "gap_is_direct": false, "least_direct_gap_eV": 2.7, "density_g_per_cm3": 4.47, "volume_Å3_per_atom": 11.36, "magnetic_order": "ferrimagnetic", "kind_of_order_is_decided_in_this_method": false, "net_moment_μB_per_formula_unit": 3.0, "dimensions_of_bonding": 3, "is_polar": false, "nearest_neighbours_Å": {"Cr–O": 1.93, "K–O": 2.68}, "neighbours": {"K": "8 O at 2.68 to 3.20 Å, 2 K at 2.97 Å and 1 Cr at 3.21 Å [1 more O at 3.71 Å]", "Cr1 and Cr2": "6 O at 1.97 to 2.07 Å [CrO₆ octahedron, angles 82 to 98°]", "Cr3 and Cr4": "6 O at 1.93 to 2.11 Å and 1 Cr at 2.57 Å [CrO₆ octahedron, angles 83 to 104°]", "O1": "5 Cr (1 at 2.04, 2 at 2.10 and 2 at 2.11 Å)", "O2": "3 Cr (2 at 1.96 and 1 at 2.07 Å) and 3 K (2 at 2.85 and 1 at 3.20 Å)", "O3": "3 Cr (1 at 1.94 and 2 at 1.95 Å) and 2 K at 2.68 Å", "O4": "3 Cr (1 at 1.93 and 2 at 2.01 Å) and 2 K at 2.71 Å", "O5": "4 Cr (2 at 1.97, 1 at 2.00 and 1 at 2.01 Å) and 1 K at 2.92 Å"}, "lowest_mixture_of_other_formulas": [{"formula": "Cr2O3", "space_group": "R-3c", "share_of_atoms": 0.556, "formation_energy_eV_per_atom": -2.375, "structure_is_from": "the Materials Project"}, {"formula": "KCrO2", "space_group": "P6_3/mmc", "share_of_atoms": 0.444, "formation_energy_eV_per_atom": -2.137, "structure_is_from": "the Materials Project"}], "energy_above_that_mixture_meV_per_atom": -18}, "structure": {"cell": {"a": 16.38, "b": 2.974, "c": 10.102, "beta": 123.78}, "sites": [["K", "4i", 0.2461, 0, 0.3195], ["Cr", "2a", 0, 0, 0], ["Cr", "2c", 0, 0, 0.5], ["Cr", "4i", 0.3385, 0, 0.1104], ["Cr", "4i", 0.4727, 0, 0.721], ["O", "4i", 0.068, 0, 0.8817], ["O", "4i", 0.0954, 0, 0.4263], ["O", "4i", 0.2361, 0, 0.8838], ["O", "4i", 0.4195, 0, 0.8502], ["O", "4i", 0.4338, 0, 0.3479]], "relaxed_in": "r²SCAN+U (U = 1 eV on Cr)", "before_relaxation": {"source": "a guess, made by putting other elements into another crystal's structure, and relaxing or resizing it with learned potentials", "space_group": "C2/m", "cell": {"a": 16.593, "b": 2.961, "c": 10.165, "beta": 124.34}, "sites": [["K", "4i", 0.2464, 0, 0.3177], ["Cr", "2a", 0, 0, 0], ["Cr", "2c", 0, 0, 0.5], ["Cr", "4i", 0.3384, 0, 0.1099], ["Cr", "4i", 0.4702, 0, 0.7189], ["O", "4i", 0.0676, 0, 0.8827], ["O", "4i", 0.0954, 0, 0.4298], ["O", "4i", 0.2346, 0, 0.8823], ["O", "4i", 0.4193, 0, 0.8489], ["O", "4i", 0.4358, 0, 0.3462]]}}, "notes_on_the_results": {"notes": ["Through their 6 O, Cr1 and Cr2 each share edges with 6 Cr, and corners with 4 Cr (Cr–O–Cr 127 to 131°). Through its 6 O, Cr3 shares a face with 1 Cr, edges with 4 Cr, and corners with 6 Cr (Cr–O–Cr 127 to 138°). Through its 6 O, Cr4 shares a face with 1 Cr, edges with 6 Cr, and corners with 2 Cr (Cr–O–Cr 138°). That count leaves out K.", "The relaxed crystal is itself among the listed phases, one built by analogy with a form of KCr₃S₅.", "The magnetic order is undecided, since the lowest states are too close to rank with confidence.", "Occupations of the d shells' natural orbitals, out of 1 for each spin, with U = 1 eV on Cr: Cr1, majority 0.98 × 3, 0.31, 0.30 and minority 0.26, 0.22, 0.10, 0.08 × 2; Cr2, majority 0.98 × 3, 0.31 × 2 and minority 0.25, 0.23, 0.10, 0.09, 0.08; Cr3, majority 0.98 × 2, 0.97, 0.33, 0.32 and minority 0.24, 0.23, 0.11, 0.09, 0.08; Cr4, majority 0.98 × 2, 0.97, 0.32, 0.30 and minority 0.25, 0.23, 0.12, 0.10 × 2.", "The band gap is indirect, from Γ to a point near k = (1, 0.43, 0). Both edges of the gap belong to the majority spin. The least direct gap within one spin lies at Γ. Here k is in the reciprocal axes of the conventional cell."]}, "run_times": {"relaxation_and_ground_state": ["The learned potential PET-OMat, first guess at the structure, which DFT may not use (18 atoms): 12 s on 4 vCPUs (AMD EPYC).", "r²SCAN+U single point, 23 runs (18 atoms): from 13 s (48 k-points, light settings) to 39 s (48 k-points, spin-polarised, light settings) on 4 vCPUs (Intel Xeon), summing to 11 min.", "r²SCAN+U single point, 23 runs (spin-polarised): from 5 s (36 atoms, 24 k-points, light settings) to 87 s (36 atoms, 160 k-points) on 16 vCPUs, summing to 7.1 min.", "r²SCAN+U relaxation, 7 runs (spin-polarised): from 10 s (18 atoms, 48 k-points, 6 steps) to 68 s (36 atoms, 40 k-points, 5 steps) on 16 vCPUs (Intel Xeon), summing to 3.4 min.", "r²SCAN+U single point with band energies, 3 runs (18 atoms, 320 k-points, spin-polarised): from 12 s (bands at 19 k-points) to 42 s (bands at 115 k-points) on 16 vCPUs, summing to 82 s.", "Together these used 3.9 vCPU-hours."]}}